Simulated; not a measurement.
{"material": "amorphous SiO₂/largely crystalline HfO₂ with an oxide layer of 75% Nb and 25% Zr", "family": "dipole layers between amorphous silica and largely crystalline hafnia", "design": {"dopant": "Nb", "codopant": "Zr", "share": 25}, "added_cations_1e14_per_cm2": {"Nb": 5.44, "Zr": 1.81}, "method": "Learned potentials made this structure. NEP89 quenched the two films, and PET-MAD relaxed them, and then, with every mass set to 25 u, melted the middle of the stack at 5000 K, held it at 3200 K for 4.5 ps, cooled it to 1400 K in 9 ps and then to 100 K, and relaxed it. r²SCAN at 500 eV (PAW, Γ point, dipole correction) then relaxed it for up to 12 steps, towards 0.12 eV/Å. Atoms tagged 0 stayed where the potentials put them, and those tagged 2 moved as one body. The undoped stacks' and crystalline oxides' values were calculated beforehand in the DFT code, with the same PAW files. A threshold shift is the vacuum step of a blank, which is the same stack with a layer of HfO₂, less this stack's.", "check_against_measurements": "This method missed its check: for six elements, differences between mean shifts were 0.32 V off, where 0.25 was allowed and predicting no change gives 0.44. That supports a large change's direction, and not its size. The other quantities are unchecked. No measured shift was compared for Nb. No measured shift was compared for Zr.", "limits": "There is no silicon channel, gate metal or fixed charge, and the layer was put at the interface by hand. The potentials have no explicit long-range electrostatics. PET-MAD's energies favour large dipoles more than r²SCAN's do, so it probably exaggerates differences between layers. The slab's free faces can set its gap. The melt's height is fixed by an assumed volume for each oxide, which the added thickness mostly repeats.", "note": "This is one small glass. Its step scatters from glass to glass by 0.6 to 1.2 V, depending on the layer, so only the mean of many is a prediction. A state's shares are as the DFT code divides it among the atoms, and another division would give other shares.", "zero_of_the_shifts": "The blank only adds HfO₂ to HfO₂, which should shift nothing, yet its vacuum step lies 0.26 ± 0.05 V from that of the stack with no layer, for an unknown cause. So the zero of these shifts is unsure by about that much, and those from the blank were mostly more negative than the measured ones. This layer's mean shift is negative from the blank and positive from the stack with no layer, so the calculation doesn't show which way it moves a threshold.", "threshold_shift_of_all_cells_V": {"mean": -0.156, "standard_error": 0.06, "cells": 126, "mean_from_the_stack_with_no_layer": 0.112}, "r2SCAN": {"vacuum_step_hafnia_less_silica_eV": -2.053, "slab_gap_eV": 3.415, "highest_filled_state_shares": {"O": 0.96, "Si": 0.02, "Hf": 0.0, "Zr": 0.01, "Nb": 0.0}, "lowest_empty_state_shares": {"O": 0.3, "Si": 0.0, "Hf": 0.06, "Zr": 0.0, "Nb": 0.63}, "threshold_shift_V": 0.363, "largest_force_left_eV_per_angstrom": 0.113, "dopants": {"Nb": {"effective_coordination_number": 4.82, "oxygen_bond_angstrom": 1.929, "share_of_its_oxygens_on_Si": 0.17, "share_of_its_oxygens_on_Hf": 0.7}, "Zr": {"effective_coordination_number": 4.69, "oxygen_bond_angstrom": 2.02, "share_of_its_oxygens_on_Si": 0.33, "share_of_its_oxygens_on_Hf": 0.22}}, "Si_O_Si_bridges": 44, "oxygens_on_one_Si": 8, "O_O_bonds": 0}, "structure_from_the_learned_potentials": {"cell_angstrom": [10.5, 10.5, 30.0], "elements": "O O O O O O O O O Si O O Si Si O Si Si Si O O O O O O O Si O O O O O Si O O O O O O O O O O Si Si Si O Si O O O Si O O O Si Si O O Si Si Si O Si O Si Si O O Si O Si Si O Hf O O O O O O O Hf Hf O O O Hf Hf O Hf O O O Hf Hf O Hf O O O Hf O O O O O O Hf O O O O Hf O O Hf O Hf Hf O O O O Hf O Hf O O O O O Hf O Hf Hf O Hf Hf O Hf O Hf O O O O O O Zr O O Nb O O O O Nb Nb O O O Nb Nb O O O Zr Nb O O O", "tags": "100100010010101110101101110110001101111000110010000000101110111110110000222121121221112121122211111112121211212221111122122112111222221221222122111111111111111111111111111", "positions_angstrom": [[4.5, 2.943, 8.561], [7.977, 2.748, 7.01], [0.426, 9.484, 7.592], [1.78, 5.958, 16.416], [2.584, 2.646, 5.882], [4.185, 0.449, 6.343], [9.515, 9.741, 5.405], [1.568, 5.828, 9.961], [2.039, 4.202, 7.908], [7.746, 1.691, 8.205], [0.378, 9.299, 12.062], [6.371, 1.012, 7.748], [3.326, 1.882, 9.112], [0.568, 9.525, 5.966], [7.148, 3.12, 13.896], [5.07, 4.324, 9.295], [1.637, 5.927, 11.568], [9.56, 9.828, 8.38], [6.424, 10.065, 10.408], [1.297, 8.131, 5.468], [8.527, 5.984, 10.341], [4.086, 0.627, 9.799], [8.597, 4.931, 5.768], [8.689, 7.941, 12.0], [7.505, 1.908, 9.853], [3.36, 3.47, 11.474], [0.085, 3.268, 6.38], [0.106, 6.089, 12.079], [8.17, 5.455, 12.911], [8.351, 9.051, 7.624], [9.152, 0.88, 8.21], [5.559, 10.349, 7.001], [3.7, 2.368, 12.55], [4.037, 7.309, 15.732], [2.138, 6.81, 7.644], [2.553, 2.732, 10.247], [9.655, 9.202, 9.837], [6.368, 1.313, 12.334], [2.357, 4.583, 12.103], [9.245, 4.48, 8.352], [2.243, 1.184, 8.034], [7.773, 6.522, 7.719], [9.007, 6.348, 11.85], [3.724, 8.31, 12.044], [9.147, 3.828, 6.844], [1.614, 5.299, 5.585], [6.417, 1.681, 13.917], [8.038, 7.598, 5.382], [1.598, 0.23, 5.632], [6.657, 4.666, 8.979], [1.607, 3.85, 6.39], [4.051, 5.562, 8.902], [10.165, 6.702, 6.748], [6.602, 9.758, 5.861], [7.228, 0.806, 11.062], [1.216, 6.734, 6.309], [1.928, 0.628, 18.988], [4.957, 7.962, 13.042], [4.976, 9.777, 9.76], [2.69, 1.112, 6.465], [7.435, 4.68, 14.145], [4.28, 8.56, 10.552], [9.412, 9.284, 11.428], [2.986, 9.677, 12.536], [1.47, 9.677, 13.163], [8.066, 5.465, 8.9], [4.762, 4.102, 10.887], [8.594, 0.158, 11.677], [8.619, 6.443, 6.346], [5.19, 9.317, 8.233], [2.451, 5.576, 8.656], [8.099, 9.102, 6.012], [5.603, 4.116, 22.8], [4.134, 7.616, 24.188], [2.838, 2.369, 24.562], [7.049, 5.852, 20.716], [5.28, 9.366, 24.613], [4.353, 2.456, 20.586], [8.517, 9.419, 17.007], [8.133, 4.117, 22.61], [9.601, 2.216, 20.828], [6.72, 5.866, 23.091], [1.469, 2.369, 23.088], [10.4, 4.094, 19.637], [2.155, 3.317, 14.935], [7.253, 7.908, 18.884], [1.47, 9.368, 23.085], [3.221, 7.62, 20.523], [0.031, 2.366, 24.614], [3.234, 0.705, 20.494], [1.538, 8.5, 14.282], [2.839, 9.37, 24.56], [2.837, 5.872, 24.561], [4.133, 0.616, 24.19], [0.56, 2.175, 19.286], [1.805, 9.366, 20.911], [8.638, 4.02, 20.606], [9.726, 5.608, 17.767], [9.837, 7.732, 18.876], [6.957, 5.8, 17.647], [5.951, 2.431, 19.186], [2.884, 7.618, 22.603], [9.918, 0.544, 18.983], [5.278, 5.865, 24.613], [1.799, 7.444, 19.123], [8.088, 5.869, 24.567], [7.051, 2.382, 20.946], [8.913, 3.833, 17.126], [0.353, 4.118, 22.801], [7.001, 9.378, 20.938], [0.354, 7.618, 22.8], [0.032, 9.368, 24.613], [9.384, 7.617, 24.193], [1.841, 2.411, 20.893], [9.97, 7.426, 15.797], [8.401, 7.336, 17.079], [4.314, 9.405, 20.566], [0.652, 9.392, 19.182], [4.132, 4.115, 24.191], [8.134, 0.617, 22.608], [1.246, 9.039, 17.225], [8.09, 2.369, 24.568], [8.135, 7.616, 22.609], [3.282, 4.238, 20.489], [1.734, 5.822, 21.008], [6.721, 2.368, 23.093], [4.333, 5.941, 20.784], [8.78, 1.86, 16.725], [1.216, 0.654, 13.692], [2.883, 0.618, 22.604], [5.605, 0.618, 22.801], [9.386, 0.616, 24.192], [0.355, 0.617, 22.797], [1.469, 5.869, 23.087], [5.793, 9.433, 19.127], [5.28, 2.366, 24.618], [6.721, 9.367, 23.09], [8.478, 0.551, 20.523], [5.607, 7.616, 22.8], [9.383, 4.117, 24.194], [8.089, 9.37, 24.566], [8.469, 7.761, 20.52], [2.881, 4.118, 22.606], [0.031, 5.868, 24.615], [7.79, 3.562, 18.819], [9.572, 6.016, 20.719], [9.62, 9.364, 20.792], [2.176, 4.619, 18.84], [2.838, 1.69, 14.173], [2.6, 7.149, 12.008], [4.737, 7.562, 18.893], [4.471, 1.046, 16.771], [5.971, 5.376, 14.379], [5.73, 9.96, 17.039], [7.015, 7.681, 15.618], [7.286, 0.584, 14.78], [7.588, 0.464, 16.662], [5.464, 7.181, 14.73], [4.616, 0.723, 18.849], [0.404, 3.086, 17.354], [8.376, 4.748, 15.467], [0.473, 5.969, 19.322], [1.26, 7.722, 15.959], [4.987, 1.623, 14.738], [7.197, 0.564, 18.95], [3.115, 0.343, 15.779], [2.104, 4.001, 16.769], [5.896, 6.041, 19.14], [6.191, 2.056, 17.118], [3.564, 2.642, 17.292], [5.073, 4.322, 19.024]]}, "structure_after_r2SCAN": {"cell_angstrom": [10.5, 10.5, 30.0], "elements": "O O O O O O O O O Si O O Si Si O Si Si Si O O O O O O O Si O O O O O Si O O O O O O O O O O Si Si Si O Si O O O Si O O O Si Si O O Si Si Si O Si O Si Si O O Si O Si Si O Hf O O O O O O O Hf Hf O O O Hf Hf O Hf O O O Hf Hf O Hf O O O Hf O O O O O O Hf O O O O Hf O O Hf O Hf Hf O O O O Hf O Hf O O O O O Hf O Hf Hf O Hf Hf O Hf O Hf O O O O O O Zr O O Nb O O O O Nb Nb O O O Nb Nb O O O Zr Nb O O O", "tags": "100100010010101110101101110110001101111000110010000000101110111110110000222121121221112121122211111112121211212221111122122112111222221221222122111111111111111111111111111", "positions_angstrom": [[4.495, 2.94, 8.576], [7.977, 2.748, 7.01], [0.426, 9.484, 7.592], [1.832, 6.477, 16.626], [2.584, 2.646, 5.882], [4.185, 0.449, 6.343], [9.515, 9.741, 5.405], [1.592, 5.858, 9.968], [2.039, 4.202, 7.908], [7.746, 1.691, 8.205], [0.353, 9.549, 12.189], [6.371, 1.012, 7.748], [3.319, 1.881, 9.119], [0.568, 9.525, 5.966], [7.217, 3.424, 13.892], [5.071, 4.328, 9.29], [1.66, 5.986, 11.57], [9.56, 9.828, 8.38], [6.38, 10.17, 10.476], [1.297, 8.131, 5.468], [8.538, 6.036, 10.327], [4.054, 0.615, 9.799], [8.597, 4.931, 5.768], [8.74, 8.064, 11.965], [7.49, 1.967, 9.84], [3.358, 3.503, 11.474], [0.085, 3.268, 6.38], [0.126, 6.18, 12.056], [8.188, 5.685, 12.923], [8.351, 9.051, 7.624], [9.152, 0.88, 8.21], [5.559, 10.349, 7.001], [3.721, 2.458, 12.602], [4.208, 7.578, 15.884], [2.138, 6.81, 7.644], [2.556, 2.728, 10.272], [9.725, 9.287, 9.866], [6.439, 1.508, 12.394], [2.355, 4.623, 12.1], [9.245, 4.48, 8.352], [2.243, 1.184, 8.034], [7.773, 6.522, 7.719], [9.04, 6.475, 11.807], [3.72, 8.387, 12.042], [9.147, 3.828, 6.844], [1.614, 5.299, 5.585], [6.5, 1.986, 13.948], [8.038, 7.598, 5.382], [1.598, 0.23, 5.632], [6.657, 4.666, 8.979], [1.607, 3.85, 6.39], [4.051, 5.562, 8.902], [10.165, 6.702, 6.748], [6.602, 9.758, 5.861], [7.208, 0.918, 11.088], [1.216, 6.734, 6.309], [2.129, 1.183, 19.082], [4.914, 8.127, 13.119], [4.979, 9.792, 9.763], [2.69, 1.112, 6.465], [7.51, 4.968, 14.202], [4.335, 8.547, 10.559], [9.445, 9.43, 11.446], [2.985, 9.795, 12.389], [1.56, 9.942, 13.155], [8.066, 5.465, 8.9], [4.76, 4.119, 10.884], [8.579, 0.27, 11.676], [8.619, 6.443, 6.346], [5.19, 9.317, 8.233], [2.451, 5.576, 8.656], [8.099, 9.102, 6.012], [5.853, 4.69, 22.89], [4.384, 8.191, 24.277], [3.088, 2.944, 24.652], [7.28, 6.4, 20.807], [5.53, 9.94, 24.703], [4.579, 3.009, 20.684], [8.634, 9.907, 17.125], [8.383, 4.692, 22.7], [9.823, 2.783, 20.929], [6.97, 6.44, 23.18], [1.719, 2.944, 23.177], [10.632, 4.661, 19.764], [2.27, 3.764, 15.042], [7.423, 8.418, 18.998], [1.721, 9.942, 23.175], [3.418, 8.181, 20.603], [0.282, 2.94, 24.704], [3.446, 1.264, 20.582], [1.706, 8.834, 14.349], [3.089, 9.945, 24.65], [3.087, 6.447, 24.651], [4.384, 1.191, 24.28], [0.772, 2.744, 19.391], [2.024, 9.927, 20.994], [8.853, 4.592, 20.686], [9.829, 6.123, 17.887], [10.035, 8.27, 18.963], [7.074, 6.32, 17.723], [6.153, 2.987, 19.258], [3.134, 8.192, 22.692], [10.114, 1.123, 19.064], [5.528, 6.44, 24.702], [1.993, 8.011, 19.202], [8.338, 6.444, 24.656], [7.271, 2.948, 21.027], [9.107, 4.326, 17.188], [0.603, 4.693, 22.89], [7.232, 9.952, 21.024], [0.604, 8.193, 22.89], [0.282, 9.942, 24.703], [9.634, 8.192, 24.282], [2.073, 2.98, 20.986], [10.047, 7.907, 15.855], [8.478, 7.854, 17.132], [4.532, 9.972, 20.683], [0.84, 9.96, 19.257], [4.382, 4.69, 24.28], [8.384, 1.192, 22.698], [1.313, 9.579, 17.277], [8.34, 2.944, 24.657], [8.385, 8.191, 22.698], [3.506, 4.794, 20.57], [1.971, 6.398, 21.083], [6.971, 2.943, 23.182], [4.559, 6.51, 20.866], [8.992, 2.34, 16.783], [1.397, 0.926, 13.72], [3.133, 1.193, 22.694], [5.856, 1.193, 22.89], [9.636, 1.191, 24.281], [0.605, 1.192, 22.886], [1.719, 6.444, 23.176], [5.994, 9.987, 19.242], [5.53, 2.941, 24.707], [6.972, 9.942, 23.18], [8.691, 1.127, 20.599], [5.858, 8.191, 22.889], [9.634, 4.692, 24.284], [8.339, 9.945, 24.655], [8.693, 8.317, 20.601], [3.131, 4.693, 22.696], [0.281, 6.443, 24.705], [8.016, 4.074, 18.891], [9.812, 6.592, 20.822], [9.838, 9.93, 20.859], [2.392, 5.15, 18.925], [2.896, 2.069, 14.329], [2.611, 7.205, 12.044], [4.917, 8.137, 18.995], [4.648, 1.555, 16.872], [6.071, 5.672, 14.529], [5.885, 10.485, 17.158], [7.126, 8.119, 15.643], [7.402, 0.98, 14.882], [7.765, 0.982, 16.751], [5.574, 7.485, 14.809], [4.819, 1.274, 18.957], [0.609, 3.639, 17.465], [8.494, 5.072, 15.488], [0.664, 6.529, 19.377], [1.327, 8.211, 16.064], [5.084, 1.998, 14.803], [7.398, 1.122, 19.025], [3.229, 0.826, 15.978], [2.322, 4.52, 16.853], [6.08, 6.611, 19.256], [6.373, 2.575, 17.169], [3.776, 3.17, 17.411], [5.278, 4.871, 19.132]]}, "run_times": ["melt and quench of 2 cells with the learned potential PET-MAD, 64 runs (171 atoms): 4,089 to 6,558 s each on 4 vCPUs (AMD EPYC).", "r²SCAN relaxation, 128 runs (171 atoms): 105 to 1,025 s each on 16 vCPUs (AMD EPYC, Intel Xeon).", "HSE06 single point, 4 runs (171 atoms): 503 to 756 s each on 16 vCPUs (AMD EPYC)."]}